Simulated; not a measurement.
{"formula": "ThFe4P12", "space_group": "Im-3", "property": "refractive index and optical absorption", "method": {"name": "r²SCAN by independent particles, moved to HSE06's gap, without excitons, local fields, phonons or spin–orbit coupling", "program": "dft", "known_error": "In our tests on 54 crystals with direct gaps over 1.2 eV, it missed the refractive index measured below the gap by 3% on average, while Abbe numbers were about a quarter too high, and absorption near the edge was often only half the measured."}, "notes": ["The onsets share the error of HSE06's gap. In our tests on eight compounds of Cr, Fe, Co or Ni without moments, HSE06's gap was always wider than the measured one, by 0.5 to 2.3 eV, about as much as it lay above plain r²SCAN's."], "caution": "Some of these results are doubtful; see the notes after them.", "structure": {"cell": {"a": 7.781}, "sites": [["Th", "2a", 0, 0, 0], ["Fe", "8c", 0.25, 0.25, 0.25], ["P", "24g", 0, 0.1517, 0.3516]], "relaxed_in": "r²SCAN", "starting_structure": "a measured one from the Crystallography Open Database"}, "values": {"refractive_index_at_long_wavelengths": 4.18, "electronic_permittivity": 17.5, "refractive_index_at_589_nm": 5.39, "abbe_number": null, "onset_of_direct_absorption_at_1_per_μm_eV": 2.08, "onset_above_band_gap_eV": 1.0, "onset_of_direct_absorption_at_10_per_μm_eV": 2.25, "direct_absorption_at_589_nm_per_μm": 1.6, "efficiency_of_an_ideal_solar_cell_0.5_μm_thick_by_direct_absorption_percent": 10.1}, "ground_state": {"method": "r²SCAN", "program": "dft", "energy_above_hull_meV_per_atom": 0, "magnetic_order": "none"}, "notes_on_the_results": {"notes": ["Every transition is moved up by 0.48 eV, which makes the least direct gap 1.27 eV, as in HSE06. The band gap in HSE06 is 1.08 eV, and without phonons nothing is absorbed between the two.", "The transition across r²SCAN's least direct gap, at Γ, is forbidden or nearly so: its Kane energy 2|p|²/m is under 0.01 eV. The first transition at that point whose mean Kane energy is 1 eV or more lies 1.04 eV higher.", "Direct absorption that is under 1 per μm, but can still matter in a thick piece, begins at the least direct gap of 1.27 eV.", "Up to 8 eV, the mean ε₂, smoothed, has a peak of 26 at 4.0 eV.", "Light of 589 nm lies above the direct gap, so the index there is the real part of a complex one, which we haven't tested and which can change fast with the wavelength. The index rises by 0.3519 from 656 to 486 nm, for an Abbe number of 12.5, which doesn't count, since the crystal absorbs at or near those wavelengths.", "Sunlight (AM1.5G) offers 44.6 mA/cm² above the band gap of 1.08 eV, of which a film 500 nm thick on a mirror, with no reflection at its front, absorbs 14.4 by direct transitions. With only the radiative loss of a perfect absorber with that gap, a film's efficiency would be 10.1%.", "If this gap lies between the filled and the empty d levels of Fe, HSE06 may overstate it, since in pyrite it sets such levels over 1 eV farther apart than GW does (Zhang and Jiang, 2021, Front. Chem. 9, 747972). The onsets would then be too high, and the index too low.", "The remaining notes are on the crystal's structure and ground state.", "At its size, the gap in r²SCAN is typically 20 to 40% too narrow, by our tests, and can be under half the real one."]}, "run_times": {"this_property": ["HSE06 single point (17 atoms, 4×4×4 k-mesh): 20 s on 16 vCPUs (AMD EPYC).", "r²SCAN single point with independent-particle optics, 2 runs (17 atoms, 6×6×6 k-mesh): 16 s (1 k-point for the optics, 55 empty bands) and 3.5 min (83 empty bands) on 4 vCPUs (AMD EPYC).", "Together these used 20 vCPU-minutes."]}}